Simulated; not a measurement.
{"formula": "Mg2Ga6Sn", "space_group": "Imm2", "property": "electric field gradients and quadrupole couplings", "method": {"name": "r²SCAN", "program": "dft", "known_error": "In our tests on 74 crystals, 83 quadrupole couplings of various elements lay typically 10% from the measured ones, and within 25% four times in five, though small ones can be far off."}, "notes": ["The gradients are for atoms at rest. Vzz is the tensor's principal value of largest size. A coupling is the size of eQVzz/h, for the isotope's tabulated quadrupole moment Q (Stone, IAEA, INDC(NDS)-0833, 2021). A site's number counts its element's sites in the structure's order.", "Spin–orbit coupling is left out, which can move the gradients at and beside Sn. In our tests it moved some heavy elements' by next to nothing, and Bi's in Bi₂Se₃ by over half.", "The remaining notes are on the crystal's structure and ground state.", "r²SCAN puts grey tin, the reference for Sn, about 0.1 eV per atom too far below white tin, the metal (against the real difference in Mehl et al., arXiv:2010.07168). So a metal's formation energy can be about 0.1 eV too high for each Sn atom, as our fit to measured intermetallics also finds, with a wide scatter. That changes its energy above the hull only where elemental Sn is a competing phase."], "caution": "Some of these results are doubtful; see the notes after them.", "values": {"sites": {"Mg1": {"Vzz_1e21_V_per_m2": -0.89, "asymmetry": 0.14, "isotope": "25Mg", "quadrupole_coupling_size_MHz": 4.28, "highest_NQR_line_MHz": 1.28}, "Mg2": {"Vzz_1e21_V_per_m2": -0.8, "asymmetry": 0.33, "isotope": "25Mg", "quadrupole_coupling_size_MHz": 3.83, "highest_NQR_line_MHz": 1.12}, "Ga1": {"Vzz_1e21_V_per_m2": -5.53, "asymmetry": 0.89, "Vzz_axis": "at 34° to its shortest bond (to Ga)", "isotope": "69Ga", "quadrupole_coupling_size_MHz": 22.9, "highest_NQR_line_MHz": 12.9}, "Ga2": {"Vzz_1e21_V_per_m2": -2.68, "asymmetry": 0.64, "Vzz_axis": "at 25° to its shortest bond (to Ga)", "isotope": "69Ga", "quadrupole_coupling_size_MHz": 11.1, "highest_NQR_line_MHz": 5.9}, "Ga3": {"Vzz_1e21_V_per_m2": -4.44, "asymmetry": 0.24, "Vzz_axis": "at 14° to its shortest bond (to Ga)", "isotope": "69Ga", "quadrupole_coupling_size_MHz": 18.4, "highest_NQR_line_MHz": 9.27}, "Sn": {"Vzz_1e21_V_per_m2": 3.71, "asymmetry": 0.14}}}, "structure": {"cell": {"a": 4.042, "b": 6.922, "c": 12.857}, "sites": [["Mg", "2a", 0, 0, 0], ["Mg", "2a", 0, 0, 0.2456], ["Ga", "4d", 0, 0.1882, 0.4344], ["Ga", "4d", 0, 0.1926, 0.8133], ["Ga", "4d", 0, 0.3091, 0.6212], ["Sn", "2b", 0, 0.5, 0.161]], "relaxed_in": "r²SCAN", "starting_structure": "a calculated one from the Alexandria database"}, "ground_state": {"method": "r²SCAN", "program": "dft", "energy_above_hull_meV_per_atom": 82, "magnetic_order": "none"}, "notes_on_the_results": {"notes": ["By Löwdin's projections, Ga1's p orbital along the axis of Vzz holds 0.86 electrons, and the two across it 0.69 each on average; Ga2's p orbital along the axis of Vzz holds 0.85 electrons, and the two across it 0.74 each on average; Ga3's p orbital along the axis of Vzz holds 0.87 electrons, and the two across it 0.83 each on average. These counts move charge from anions to cations, so they compare only between sites with like neighbours, and to about 0.03 electron. In our tests an imbalance of under 0.2 electron followed the gradient poorly.", "At Mg1, Mg2 and Sn, a coarser mesh of k-points may change the gradient by up to a quarter, or by 0.04 × 10²¹ V/m² where it is small.", "Where the asymmetry is near 1, Vzz's sign and axis say little."]}, "run_times": {"this_property": ["r²SCAN single point with electric field gradients, 2 runs (9 atoms): 17 s (1,080 k-points) and 26 s (2,304 k-points) on 16 vCPUs (AMD EPYC).", "r²SCAN single point (9 atoms, 480 k-points): 43 s on 4 vCPUs (AMD EPYC).", "Together these used 14 vCPU-minutes."]}}